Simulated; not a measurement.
{"formula": "Y3C2Bi", "space_group": "P6_3/mmc", "property": "relaxed structure and formation energy", "method": {"name": "r²SCAN", "program": "dft", "known_error": "On alloys and other crystals with few anions or none in our tests, it missed measured formation enthalpies by 0.05 eV per atom and volumes by 1.5% on average. Its competing phases and elements may have used any of our builds. Put on one zero, their energies agreed within 0.13 meV per atom in nine of ten, but about one magnetic run in fifty ended in another state."}, "notes": ["A learned potential took the relaxation's first steps, and DFT finished it. No distortion of lower symmetry was looked for, except any that an order of spins or orbitals brings, so the crystal may be unstable against one.", "The values with spin–orbit coupling rest on a further run, with no atom moved. All the others leave it out.", "The hull is built from a list of measured and predicted phases of these elements, in the same method. Most of those were relaxed by a learned potential and then loosely by DFT, which in a few left the potential's cell as it was.", "In our tests the cohesive energies of 22 transition metals missed by 0.4 eV per atom on average, and a compound carries its elements' errors in proportion.", "Without spin–orbit coupling, which lowers free atoms of Tl, Pb, Bi and Po, the cohesive energy is too high.", "The states at the Fermi level are averaged over about 0.1 eV.", "A label such as Y1 counts that element's sites, in the structure's order.", "The formation energy is relative to hcp Y (ferromagnetic in r²SCAN, unlike the real metal; the moments lower that metal by about 40 meV per Y atom), graphite and rhombohedral Bi.", "Our list of phases has no other structure of this formula, so none was compared."], "structure": {"cell": {"a": 3.632, "c": 22.126}, "sites": [["Y", "2a", 0, 0, 0], ["Y", "4f", "1/3", "2/3", 0.1245], ["C", "4f", "1/3", "2/3", 0.5715], ["Bi", "2b", 0, 0, 0.25]], "relaxed_in": "r²SCAN", "before_relaxation": {"source": "a calculated one from the Open Quantum Materials Database", "space_group": "P6_3/mmc", "cell": {"a": 3.628, "c": 22.184}, "sites": [["Y", "2a", 0, 0, 0], ["Y", "4f", "1/3", "2/3", 0.1248], ["C", "4f", "1/3", "2/3", 0.5712], ["Bi", "2b", 0, 0, 0.25]]}}, "values": {"formation_energy_eV_per_atom": -0.581, "energy_above_hull_meV_per_atom": 100, "cohesive_energy_eV_per_atom": 5.56, "band_gap_eV": 0.0, "states_at_fermi_level_per_eV_per_atom": 0.61, "unenhanced_sommerfeld_coefficient_mJ_per_K2_per_mol_of_atoms": 1.43, "density_g_per_cm3": 6.57, "volume_Å3_per_atom": 21.06, "magnetic_order": "none", "formation_energy_with_spin_orbit_eV_per_atom": -0.584, "band_gap_with_spin_orbit_eV": 0.0, "dimensions_of_bonding": 3, "is_polar": false, "nearest_neighbours_Å": {"Y–C": 2.4, "Y–Bi": 3.48}, "neighbours": {"Y1": "6 C at 2.63 Å and 12 Y (6 at 3.46 and 6 at 3.63 Å) [YC₆ octahedron]", "Y2": "3 C at 2.40 Å, 9 Y (3 at 3.46 and 6 at 3.63 Å) and 3 Bi at 3.48 Å", "C": "6 Y (3 at 2.40 and 3 at 2.63 Å) [CY₆ octahedron, angles 87 to 98°]", "Bi": "6 Y at 3.48 Å and 6 Bi at 3.63 Å [anticuboctahedron]"}, "lowest_mixture_of_other_formulas": [{"formula": "Y3C4", "space_group": "P4/mnc", "share_of_atoms": 0.467, "formation_energy_eV_per_atom": -0.475, "structure_is_from": "the Materials Project"}, {"formula": "YBi", "space_group": "Fm-3m", "share_of_atoms": 0.333, "formation_energy_eV_per_atom": -1.128, "structure_is_from": "the Materials Project"}, {"formula": "Y2C", "space_group": "R-3m", "share_of_atoms": 0.2, "formation_energy_eV_per_atom": -0.418, "structure_is_from": "the Materials Project"}], "energy_above_that_mixture_meV_per_atom": 100}, "notes_on_the_results": {"notes": ["Through its 6 C, Y1 shares edges with 12 Y, and corners with 6 Y (Y–C–Y 172°). Through its 3 C, Y2 shares edges with 3 Y, and corners with 9 Y (Y–C–Y 98 to 172°). That count leaves out Bi.", "No lower state came from starting with parallel or opposed spins. The relaxation ended with a net 0.14 μB in its cell of 12 atoms, which counts as only a trace, so the final run had no spin."]}, "run_times": {"relaxation_and_ground_state": ["The learned potential PET-MAD, first guess at the structure, which DFT may not use (12 atoms): 12 s on 4 vCPUs (AMD EPYC).", "r²SCAN single point, 7 runs (12 atoms): from 10 s (200 k-points, light settings) to 38 s (200 k-points, spin-polarised, light settings) on 4 vCPUs (Intel Xeon), summing to 2.8 min.", "r²SCAN single point, 2 runs (24 atoms, 100 k-points, spin-polarised, light settings): 33 s each on 16 vCPUs (Intel Xeon).", "r²SCAN relaxation, 2 runs (12 atoms, 200 k-points, spin-polarised, 6 steps): 26 to 29 s each on 16 vCPUs (Intel Xeon).", "r²SCAN single point with band energies (12 atoms, 242 k-points, bands at 88 k-points): 12 s on 16 vCPUs (Intel Xeon).", "r²SCAN single point with density of states (12 atoms, 128 k-points, 1,024-point k-mesh for the density of states): 12 s on 16 vCPUs (Intel Xeon).", "r²SCAN+SOC single point with density of states (12 atoms, 128 k-points, 1,024-point k-mesh for the density of states): 18 s on 16 vCPUs (AMD EPYC).", "Together these used 55 vCPU-minutes."]}}